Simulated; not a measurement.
{"formula": "Na6Au2Ga", "space_group": "R-3m", "property": "orbital make-up of the electronic states", "method": {"name": "r²SCAN, with Löwdin's projections of the states", "program": "our DFT code", "known_error": "In our tests on 61 crystals, our DFT code and VASP agreed within 0.05 eV on a centre and 1 point on a share nine times in ten, but another choice of orbitals often changes a share by 10 to 60% of itself, and typically moves a centre by 0.1 eV, or by 0.3 for an early metal's d and 0.7 for a metal's p."}, "notes": ["Our DFT code projects the states on free atoms' orbitals, made orthogonal by Löwdin's method, and our own script averages over energy, so counts and shares are approximate.", "A shell's centre is the mean energy of the middle 80% of its filled states, over all its element's atoms, and its marks are the means around their 10% and 90% points. Its count includes its share of the bonds, so a formally empty shell has one too.", "Energies are from the Fermi level, and states are counted down to −12 eV, or −17 for Ga 4s and Ga 4p. A shell may have gaps between its marks, so its centre is a mean and needn't be a level. Weight in a distant band can pull a mark far out, and the centre too.", "Densities of states are of both spins, and are converged to about 5%, except beside narrow peaks and in dips. Those at the Fermi level are averaged over about 0.1 eV, so beside a steep edge they take in its tail.", "These states are calculated without spin–orbit coupling, which would split Au 5d."], "caution": "Some of these results are doubtful; see the notes after them.", "values": {"filled_shells": {"Au 5d": {"electrons_per_atom": 9.8, "centre_eV": -4.4, "lower_mark_eV": -4.8, "upper_mark_eV": -4.2}, "Ga 4s": {"electrons_per_atom": 1.6, "centre_eV": -5.97, "lower_mark_eV": -7.5, "upper_mark_eV": -2.0}, "Ga 4p": {"electrons_per_atom": 2.7, "centre_eV": -1.97, "lower_mark_eV": -5.0, "upper_mark_eV": -0.2}}, "states_at_the_fermi_level_per_eV_per_atom": 0.43, "mean_states_per_eV_per_atom_in_ranges_from_the_fermi_level": {"−1.5 to 0 eV": 0.28, "−0.3 to 0 eV": 0.35, "0 to 0.3 eV": 0.44, "0 to 1.5 eV": 0.36}, "shares_at_the_fermi_level_percent": {"Ga 4p": 47, "Au 5d": 4, "Ga 4s": 1, "the rest": 48}, "states_at_the_fermi_level_per_eV_per_atom_of_its_element": {"Au 5d": 0.073, "Ga 4s": 0.042, "Ga 4p": 1.83}}, "structure": {"cell": {"a": 5.194, "c": 29.008}, "sites": [["Na", "6c", 0, 0, 0.19], ["Na", "6c", 0, 0, 0.2999], ["Na", "6c", 0, 0, 0.4208], ["Au", "6c", 0, 0, 0.0858], ["Ga", "3a", 0, 0, 0]], "relaxed_in": "r²SCAN", "starting_structure": "a calculated one from the Alexandria database"}, "ground_state": {"method": "r²SCAN", "program": "our DFT code", "energy_above_hull_meV_per_atom": 22, "magnetic_order": "none"}, "notes_on_the_results": {"notes": ["Within 1.5 eV of the Fermi level the density of states, per eV and atom and averaged over about 0.1 eV, is highest (0.45) at +0.30 eV. Within 1.5 eV of the Fermi level it is lowest (0.11) at the lower end of that range.", "The rest of the states lies in shells that aren't named, such as most elements' outer s, or in no orbital, as between the atoms. At the Fermi level it is so large that the named shells are a poor description. Most metals' empty p shells aren't projected on, so their neighbours' counts and shares take in part of that weight."]}, "run_times": {"this_property": ["Our DFT code, r²SCAN single point with density of states (9 atoms, 8×8×8 k-mesh, 15×15×15 k-mesh for the density of states): 43 s on 16 vCPUs (Intel Xeon)."]}}